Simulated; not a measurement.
{"formula": "KCrHfS4", "space_group": "P2/m", "property": "electric field gradients and quadrupole couplings", "method": {"name": "r²SCAN", "program": "dft", "known_error": "In our tests on 74 crystals, none a known magnet or with a U, 83 quadrupole couplings lay typically 10% from the measured ones, but small ones can be far off, and in four salts with nearly degenerate d orbitals Fe's Mössbauer splittings were mostly 1.6 to 3 times too large."}, "notes": ["The gradients are for atoms at rest. Vzz is the tensor's principal value of largest size. A coupling is the size of eQVzz/h, for the isotope's tabulated quadrupole moment Q (Stone, IAEA, INDC(NDS)-0833, 2021). A site's number counts its element's sites in the structure's order.", "Spin–orbit coupling is left out, which can move the gradients at and beside Hf. In our tests it moved some heavy elements' by next to nothing, and Bi's in Bi₂Se₃ by over half.", "The gradients are those of the magnetic state, whose order, uneven filling of the orbitals or slight distortion can give a site a gradient or an asymmetry that the structure's symmetry forbids. Where it makes a site's atoms differ, the largest is given. An NQR line leaves out the hyperfine field of that order, which would split it.", "The remaining notes are on the crystal's structure and ground state.", "r²SCAN can choose the wrong magnetic order, or give one to a crystal that really has none."], "caution": "The crystal's structure or ground state is in some doubt; see the notes after the results.", "values": {"sites": {"K": {"Vzz_1e21_V_per_m2": -2.74, "asymmetry": 0.32, "Vzz_axis": "along c", "isotope": "39K", "quadrupole_coupling_size_MHz": 4.0, "highest_NQR_line_MHz": 2.03}, "Cr": {"Vzz_1e21_V_per_m2": 1.25, "asymmetry": 0.77, "isotope": "53Cr", "quadrupole_coupling_size_MHz": 4.53, "highest_NQR_line_MHz": 2.48}, "Hf": {"Vzz_1e21_V_per_m2": -3.54, "asymmetry": 0.46, "isotope": "177Hf", "quadrupole_coupling_size_MHz": 288, "highest_NQR_line_MHz": 60.5}, "S1": {"Vzz_1e21_V_per_m2": 4.21, "asymmetry": 0.03, "isotope": "33S", "quadrupole_coupling_size_MHz": 7.06, "highest_NQR_line_MHz": 3.53}, "S2": {"Vzz_1e21_V_per_m2": -4.66, "asymmetry": 0.58, "isotope": "33S", "quadrupole_coupling_size_MHz": 7.83, "highest_NQR_line_MHz": 4.13}}}, "structure": {"cell": {"a": 6.136, "b": 3.641, "c": 7.65, "beta": 91.79}, "sites": [["K", "1a", 0, 0, 0], ["Cr", "1c", 0, 0, 0.5], ["Hf", "1h", 0.5, 0.5, 0.5], ["S", "2m", 0.3336, 0, 0.6853], ["S", "2n", 0.1456, 0.5, 0.3227]], "relaxed_in": "r²SCAN", "starting_structure": "a calculated one, made by putting other elements into a structure from the Materials Project or the Crystallography Open Database and relaxing it with the learned potential PET-OMat"}, "ground_state": {"method": "r²SCAN", "program": "dft", "energy_above_hull_meV_per_atom": 0, "magnetic_order": "antiferromagnetic"}, "notes_on_the_results": {"notes": ["The remaining notes are on the crystal's structure and ground state.", "Without a U, the gap in r²SCAN of a compound with moments on an open d shell can be several times too narrow."]}, "run_times": {"this_property": ["r²SCAN single point with electric field gradients (14 atoms, 108 k-points, spin-polarised): 48 s on 16 vCPUs (Intel Xeon)."]}}